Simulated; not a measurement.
{"formula": "CsBa2SnS4Cl", "space_group": "I4/mcm", "property": "orbital make-up of the electronic states", "method": {"name": "r²SCAN+rVV10, with Löwdin's projections of the states", "program": "our DFT code", "known_error": "In our tests on 61 crystals, our DFT code and VASP agreed within 0.05 eV on a centre and 1 point on a share nine times in ten, but another choice of orbitals often changes a share by 10 to 60% of itself, and typically moves a centre by 0.1 eV, or by 0.3 for an early metal's d and 0.7 for a metal's p."}, "notes": ["Our DFT code projects the states on free atoms' orbitals, made orthogonal by Löwdin's method, and our own script averages over energy, so counts and shares are approximate.", "A shell's centre is the mean energy of the middle 80% of its filled states, over all its element's atoms, and its marks are the means around their 10% and 90% points. Its count includes its share of the bonds, so a formally empty shell has one too.", "Energies are from the valence-band top, and states are counted down to −17 eV. A shell may have gaps between its marks, so its centre is a mean and needn't be a level. Weight in a distant band can pull a mark far out, and the centre too.", "The shares of the highest filled and the lowest empty state are means over any states that are degenerate with them. Those within 0.3 eV can differ, since a flatter band nearby can outweigh that state.", "The rest of the states lies in shells that aren't named, such as most elements' outer s, or in no orbital, as between the atoms. Most metals' empty p shells aren't projected on, so their neighbours' counts and shares take in part of that weight.", "The empty d shell of Ba is projected on for the shares, and not for the counts.", "The empty d shell of Cs isn't projected on, so the other atoms' shares take in part of that weight.", "The d shell of Ba is wide enough to take in part of the neighbours' states, so its weight in the filled states can be too high.", "These states are calculated without spin–orbit coupling, which would split Ba 5p, Cs 5p and Sn 5p.", "The remaining notes are on the crystal's structure and ground state.", "The gap in r²SCAN+rVV10 is typically 20 to 30% too narrow, by our tests."], "values": {"filled_shells": {"Cs 5p": {"electrons_per_atom": 6.0, "centre_eV": -6.87, "lower_mark_eV": -6.9, "upper_mark_eV": -6.6}, "Ba 5p": {"electrons_per_atom": 6.0, "centre_eV": -11.83, "lower_mark_eV": -12.6, "upper_mark_eV": -10.9}, "Sn 5s": {"electrons_per_atom": 1.1, "centre_eV": -7.99, "lower_mark_eV": -12.9, "upper_mark_eV": -5.7}, "Sn 5p": {"electrons_per_atom": 2.0, "centre_eV": null, "lower_mark_eV": null, "upper_mark_eV": -2.3}, "S 3p": {"electrons_per_atom": 5.1, "centre_eV": -1.26, "lower_mark_eV": -3.6, "upper_mark_eV": -0.4}, "Cl 3p": {"electrons_per_atom": 5.8, "centre_eV": -2.4, "lower_mark_eV": -2.9, "upper_mark_eV": -1.6}}, "shares_within_0.3_eV_of_the_valence_band_top_percent": {"S 3p": 92, "Ba 5d": 5, "Cl 3p": 1, "the rest": 2}, "shares_within_0.3_eV_of_the_conduction_band_bottom_percent": {"Sn 5s": 30, "S 3p": 30, "Ba 5d": 27, "the rest": 12}, "shares_of_the_highest_filled_state_percent": {"S 3p": 95, "Ba 5d": 3, "the rest": 2}, "shares_of_the_lowest_empty_state_percent": {"Ba 5d": 35, "Sn 5s": 29, "S 3p": 26, "the rest": 10}}, "structure": {"cell": {"a": 8.719, "c": 14.182}, "sites": [["Cs", "4a", 0, 0, 0.25], ["Ba", "8h", 0.1607, 0.6607, 0], ["Sn", "4b", 0, 0.5, 0.25], ["S", "16l", 0.1448, 0.6448, 0.3616], ["Cl", "4c", 0, 0, 0]], "relaxed_in": "r²SCAN+rVV10", "starting_structure": "a calculated one from the Open Quantum Materials Database"}, "ground_state": {"method": "r²SCAN+rVV10", "program": "our DFT code", "energy_above_hull_meV_per_atom": 0, "magnetic_order": "none"}, "notes_on_the_results": {"notes": ["Part of Sn 5p lies far down, among the s bands, which pull its lower mark down to −11.8 eV, and can pull its centre too, which comes out at −5.26 eV, so neither is given as a value.", "The highest energy at which Cs 5p holds most of the states is −6.77 eV, and the next band begins 0.85 eV above that. The highest energy at which Ba 5p holds most of the states is −11.47 eV, with no empty range between that and the next filled states."]}, "run_times": {"this_property": ["Our DFT code, r²SCAN+rVV10 single point with density of states, 2 runs (18 atoms, 4×4×4 k-mesh, 8×8×8 k-mesh for the density of states): 34 to 39 s each on 16 vCPUs (AMD EPYC).", "Of these, the runs added for the analysis of the shells (methods run: r²SCAN+rVV10) used 10 vCPU-minutes.", "Of these, the runs added for the analysis of the band edges (methods run: r²SCAN+rVV10) used 9.1 vCPU-minutes.", "A calculation may also rest on runs that weren't added for it."]}}